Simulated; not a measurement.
{"material": "amorphous Nb₀.₇Zr₀.₃O₂.₀₁N₀.₂₂ on GaN", "family": "amorphous insulators on GaN and silicon carbide", "design": {"channel": "GaN", "host": "Nb", "guest": "Zr", "share": 0.3, "nitrogen": 0.1}, "what": "one periodic stack of amorphous Nb₀.₇Zr₀.₃O₂.₀₁N₀.₂₂ and GaN(0001), with two interfaces", "formula": "Ga120Nb23Zr10H18N129O73", "method": "Quenched from the melt with the learned potential PET-MAD, and partly relaxed in r²SCAN with the channel's inner planes held. The barriers use this stack's line-up, HSE06 edges for the channel, and dielectric-dependent PBE0 edges for the vibrating glass. The channel is two mirrored halves, whose backs are capped with hydrogen and face each other across a gap.", "check_against_measurements": {"summary": "Barriers for holes were compared with 18 photoemission values from three groups, mostly of simple oxides on GaN. A change of insulator within one group's values was 0.63 eV off, against 1.03 eV for predicting no change, but among the metal oxides alone it was hardly better than predicting no change. Barriers for electrons failed the same check (1.6 eV off, no better than no change), and oxynitrides, the interface's own dipole and the other properties are unchecked.", "properties": {"barrier for holes": {"bar": "missed, with an error in a change of 0.63 eV, where 0.5 was allowed and predicting no change gives 1.03", "least_change_taken_as_resolved": "0.65 eV"}}, "failed": {"barrier for electrons": "an error in a change of 1.63 eV, against a bar of 0.50 and 1.60 for predicting no change"}}, "known_limit": "Against 12 measured cases on GaN and SiC, ten of this method's conduction edges were within about 0.8 eV, as often high as low. MgO's was about 3 eV too low, and that of an oxide of Al and Ti 1.5 eV too high. So a change in the barrier for electrons between insulators was no better than predicting none.", "caveats": ["By our own rule, a cell is partly crystallised if its cations' strongest Bragg peak is over half a perfect crystal's. Glassy ones have 0.15 to 0.4 of it, and some lie between.", "The hybrid's gaps of these glasses can miss those of real films by about 2 eV either way. Silica's is 9.9 eV against a measured 8.9 (Afanas'ev and Stesmans, 2000), and MgO's barriers on GaN are 2.3 eV for holes and 0.1 for electrons, against a measured 1.2 and 2.8 (Supardan and colleagues, 2019)."], "quench_ps": 13.8, "partly_crystallised": false, "strongest_bragg_peak_of_the_cations": 0.292, "barriers_ev": {"electrons": 0.818, "holes": 0.339}, "r2scan_gap_at_one_k_point_ev": 1.729, "largest_force_left_ev_angstrom": 0.072, "structure_from_learned_potential": {"lattice_angstrom": [[9.567, 5.524, 0.0], [-9.567, 5.524, 0.0], [0.0, 0.0, 51.537]], "sites_fractional": [["Ga", 0.0025, 0.5088, 0.5453], ["Ga", 0.1654, 0.8396, 0.5427], ["Ga", 0.9988, 0.0013, 0.5435], ["Ga", 0.1701, 0.3367, 0.5446], ["Ga", 0.3345, 0.665, 0.5437], ["Ga", 0.3357, 0.1681, 0.5447], ["Ga", 0.5044, 0.5052, 0.5425], ["Ga", 0.6717, 0.8442, 0.5449], ["Ga", 0.4929, 0.9967, 0.5451], ["Ga", 0.6698, 0.3381, 0.5444], ["Ga", 0.8313, 0.668, 0.5452], ["Ga", 0.8394, 0.1745, 0.543], ["N", 0.1707, 0.6721, 0.5326], ["N", 0.334, 0.003, 0.5311], ["N", 0.1686, 0.1689, 0.5327], ["N", 0.3352, 0.5009, 0.5311], ["N", 0.4997, 0.8344, 0.5321], ["N", 0.5018, 0.3353, 0.5321], ["N", 0.6693, 0.6756, 0.5322], ["N", 0.8351, 0.0067, 0.5308], ["N", 0.6641, 0.1658, 0.5336], ["N", 0.8351, 0.5035, 0.5315], ["N", 0.9951, 0.8338, 0.5313], ["N", 0.0071, 0.3436, 0.532], ["Ga", 0.1671, 0.667, 0.4942], ["Ga", 0.3338, 0.0004, 0.4937], ["Ga", 0.1671, 0.167, 0.4943], ["Ga", 0.3334, 0.5, 0.4936], ["Ga", 0.5002, 0.8336, 0.4942], ["Ga", 0.5002, 0.333, 0.494], ["Ga", 0.6679, 0.6686, 0.4942], ["Ga", 0.8332, 0.0004, 0.4935], ["Ga", 0.6658, 0.1662, 0.4946], ["Ga", 0.8339, 0.5007, 0.4941], ["Ga", 0.9986, 0.833, 0.4938], ["Ga", 0.0016, 0.3354, 0.4941], ["N", 0.0, 0.5, 0.4816], ["N", 0.1667, 0.8333, 0.4816], ["N", 0.0, 0.0, 0.4816], ["N", 0.1667, 0.3333, 0.4816], ["N", 0.3333, 0.6667, 0.4816], ["N", 0.3333, 0.1667, 0.4816], ["N", 0.5, 0.5, 0.4816], ["N", 0.6667, 0.8333, 0.4816], ["N", 0.5, 0.0, 0.4816], ["N", 0.6667, 0.3333, 0.4816], ["N", 0.8333, 0.6667, 0.4816], ["N", 0.8333, 0.1667, 0.4816], ["Ga", 0.0, 0.5, 0.4436], ["Ga", 0.1667, 0.8333, 0.4436], ["Ga", 0.0, 0.0, 0.4436], ["Ga", 0.1667, 0.3333, 0.4436], ["Ga", 0.3333, 0.6667, 0.4436], ["Ga", 0.3333, 0.1667, 0.4436], ["Ga", 0.5, 0.5, 0.4436], ["Ga", 0.6667, 0.8333, 0.4436], ["Ga", 0.5, 0.0, 0.4436], ["Ga", 0.6667, 0.3333, 0.4436], ["Ga", 0.8333, 0.6667, 0.4436], ["Ga", 0.8333, 0.1667, 0.4436], ["N", 0.1667, 0.6667, 0.4312], ["N", 0.3333, 1.0, 0.4312], ["N", 0.1667, 0.1667, 0.4312], ["N", 0.3333, 0.5, 0.4312], ["N", 0.5, 0.8333, 0.4312], ["N", 0.5, 0.3333, 0.4312], ["N", 0.6667, 0.6667, 0.4312], ["N", 0.8333, 1.0, 0.4312], ["N", 0.6667, 0.1667, 0.4312], ["N", 0.8333, 0.5, 0.4312], ["N", 0.0, 0.8333, 0.4312], ["N", 1.0, 0.3333, 0.4312], ["Ga", 0.1667, 0.6667, 0.3932], ["Ga", 0.3333, 1.0, 0.3932], ["Ga", 0.1667, 0.1667, 0.3932], ["Ga", 0.3333, 0.5, 0.3932], ["Ga", 0.5, 0.8333, 0.3932], ["Ga", 0.5, 0.3333, 0.3932], ["Ga", 0.6667, 0.6667, 0.3932], ["Ga", 0.8333, 1.0, 0.3932], ["Ga", 0.6667, 0.1667, 0.3932], ["Ga", 0.8333, 0.5, 0.3932], ["Ga", 0.0, 0.8333, 0.3932], ["Ga", 1.0, 0.3333, 0.3932], ["N", 0.0, 0.5, 0.3808], ["N", 0.1667, 0.8333, 0.3808], ["N", 0.0, 0.0, 0.3808], ["N", 0.1667, 0.3333, 0.3808], ["N", 0.3333, 0.6667, 0.3808], ["N", 0.3333, 0.1667, 0.3808], ["N", 0.5, 0.5, 0.3808], ["N", 0.6667, 0.8333, 0.3808], ["N", 0.5, 0.0, 0.3808], ["N", 0.6667, 0.3333, 0.3808], ["N", 0.8333, 0.6667, 0.3808], ["N", 0.8333, 0.1667, 0.3808], ["Ga", 0.0, 0.5, 0.3428], ["Ga", 0.1667, 0.8333, 0.3428], ["Ga", 0.0, 0.0, 0.3428], ["Ga", 0.1667, 0.3333, 0.3428], ["Ga", 0.3333, 0.6667, 0.3428], ["Ga", 0.3333, 0.1667, 0.3428], ["Ga", 0.5, 0.5, 0.3428], ["Ga", 0.6667, 0.8333, 0.3428], ["Ga", 0.5, 0.0, 0.3428], ["Ga", 0.6667, 0.3333, 0.3428], ["Ga", 0.8333, 0.6667, 0.3428], ["Ga", 0.8333, 0.1667, 0.3428], ["N", 0.1667, 0.6667, 0.3304], ["N", 0.3333, 1.0, 0.3304], ["N", 0.1667, 0.1667, 0.3304], ["N", 0.3333, 0.5, 0.3304], ["N", 0.5, 0.8333, 0.3304], ["N", 0.5, 0.3333, 0.3304], ["N", 0.6667, 0.6667, 0.3304], ["N", 0.8333, 1.0, 0.3304], ["N", 0.6667, 0.1667, 0.3304], ["N", 0.8333, 0.5, 0.3304], ["N", 0.0, 0.8333, 0.3304], ["N", 1.0, 0.3333, 0.3304], ["H", 0.3333, 1.0, 0.3106], ["H", 0.1667, 0.1667, 0.3106], ["H", 0.3333, 0.5, 0.3106], ["H", 0.5, 0.8333, 0.3106], ["H", 0.6667, 0.6667, 0.3106], ["H", 0.6667, 0.1667, 0.3106], ["H", 0.8333, 0.5, 0.3106], ["H", 0.0, 0.8333, 0.3106], ["H", 1.0, 0.3333, 0.3106], ["Ga", 0.9985, 0.5004, 0.0003], ["Ga", 0.1686, 0.8331, 0.9988], ["Ga", 0.0006, 0.001, 0.0009], ["Ga", 0.163, 0.3304, 0.0006], ["Ga", 0.3343, 0.6688, 0.0004], ["Ga", 0.3302, 0.1655, 0.9975], ["Ga", 0.5011, 0.5002, 0.0062], ["Ga", 0.6624, 0.8329, 0.9996], ["Ga", 0.5031, 0.9986, 0.9971], ["Ga", 0.6731, 0.3365, 0.9988], ["Ga", 0.835, 0.6677, 0.0024], ["Ga", 0.8325, 0.1645, 0.001], ["N", 0.1664, 0.6652, 0.0128], ["N", 0.3371, 0.0024, 0.0105], ["N", 0.169, 0.1676, 0.013], ["N", 0.3327, 0.4992, 0.012], ["N", 0.4979, 0.8339, 0.0128], ["N", 0.502, 0.3322, 0.011], ["N", 0.6666, 0.6685, 0.0131], ["N", 0.8298, 0.9956, 0.0128], ["N", 0.665, 0.1671, 0.0118], ["N", 0.8335, 0.4998, 0.0135], ["N", 0.0028, 0.8349, 0.0123], ["N", 0.9982, 0.3344, 0.013], ["Ga", 0.1663, 0.6667, 0.0503], ["Ga", 0.3345, 0.0002, 0.0491], ["Ga", 0.1676, 0.1667, 0.0504], ["Ga", 0.3315, 0.5, 0.0509], ["Ga", 0.4998, 0.8343, 0.0502], ["Ga", 0.5002, 0.3307, 0.0503], ["Ga", 0.668, 0.6688, 0.0513], ["Ga", 0.8328, 0.9994, 0.0504], ["Ga", 0.6658, 0.1661, 0.0498], ["Ga", 0.8335, 0.499, 0.0508], ["Ga", 0.0017, 0.8343, 0.0504], ["Ga", 0.9994, 0.3337, 0.0505], ["N", 0.0, 0.5, 0.0628], ["N", 0.1667, 0.8333, 0.0628], ["N", 0.0, 0.0, 0.0628], ["N", 0.1667, 0.3333, 0.0628], ["N", 0.3333, 0.6667, 0.0628], ["N", 0.3333, 0.1667, 0.0628], ["N", 0.5, 0.5, 0.0628], ["N", 0.6667, 0.8333, 0.0628], ["N", 0.5, 0.0, 0.0628], ["N", 0.6667, 0.3333, 0.0628], ["N", 0.8333, 0.6667, 0.0628], ["N", 0.8333, 0.1667, 0.0628], ["Ga", 0.0, 0.5, 0.1008], ["Ga", 0.1667, 0.8333, 0.1008], ["Ga", 0.0, 0.0, 0.1008], ["Ga", 0.1667, 0.3333, 0.1008], ["Ga", 0.3333, 0.6667, 0.1008], ["Ga", 0.3333, 0.1667, 0.1008], ["Ga", 0.5, 0.5, 0.1008], ["Ga", 0.6667, 0.8333, 0.1008], ["Ga", 0.5, 0.0, 0.1008], ["Ga", 0.6667, 0.3333, 0.1008], ["Ga", 0.8333, 0.6667, 0.1008], ["Ga", 0.8333, 0.1667, 0.1008], ["N", 0.1667, 0.6667, 0.1132], ["N", 0.3333, 1.0, 0.1132], ["N", 0.1667, 0.1667, 0.1132], ["N", 0.3333, 0.5, 0.1132], ["N", 0.5, 0.8333, 0.1132], ["N", 0.5, 0.3333, 0.1132], ["N", 0.6667, 0.6667, 0.1132], ["N", 0.8333, 1.0, 0.1132], ["N", 0.6667, 0.1667, 0.1132], ["N", 0.8333, 0.5, 0.1132], ["N", 0.0, 0.8333, 0.1132], ["N", 1.0, 0.3333, 0.1132], ["Ga", 0.1667, 0.6667, 0.1512], ["Ga", 0.3333, 1.0, 0.1512], ["Ga", 0.1667, 0.1667, 0.1512], ["Ga", 0.3333, 0.5, 0.1512], ["Ga", 0.5, 0.8333, 0.1512], ["Ga", 0.5, 0.3333, 0.1512], ["Ga", 0.6667, 0.6667, 0.1512], ["Ga", 0.8333, 1.0, 0.1512], ["Ga", 0.6667, 0.1667, 0.1512], ["Ga", 0.8333, 0.5, 0.1512], ["Ga", 0.0, 0.8333, 0.1512], ["Ga", 1.0, 0.3333, 0.1512], ["N", 0.0, 0.5, 0.1636], ["N", 0.1667, 0.8333, 0.1636], ["N", 0.0, 0.0, 0.1636], ["N", 0.1667, 0.3333, 0.1636], ["N", 0.3333, 0.6667, 0.1636], ["N", 0.3333, 0.1667, 0.1636], ["N", 0.5, 0.5, 0.1636], ["N", 0.6667, 0.8333, 0.1636], ["N", 0.5, 0.0, 0.1636], ["N", 0.6667, 0.3333, 0.1636], ["N", 0.8333, 0.6667, 0.1636], ["N", 0.8333, 0.1667, 0.1636], ["Ga", 0.0, 0.5, 0.2016], ["Ga", 0.1667, 0.8333, 0.2016], ["Ga", 0.0, 0.0, 0.2016], ["Ga", 0.1667, 0.3333, 0.2016], ["Ga", 0.3333, 0.6667, 0.2016], ["Ga", 0.3333, 0.1667, 0.2016], ["Ga", 0.5, 0.5, 0.2016], ["Ga", 0.6667, 0.8333, 0.2016], ["Ga", 0.5, 0.0, 0.2016], ["Ga", 0.6667, 0.3333, 0.2016], ["Ga", 0.8333, 0.6667, 0.2016], ["Ga", 0.8333, 0.1667, 0.2016], ["N", 0.1667, 0.6667, 0.214], ["N", 0.3333, 1.0, 0.214], ["N", 0.1667, 0.1667, 0.214], ["N", 0.3333, 0.5, 0.214], ["N", 0.5, 0.8333, 0.214], ["N", 0.5, 0.3333, 0.214], ["N", 0.6667, 0.6667, 0.214], ["N", 0.8333, 1.0, 0.214], ["N", 0.6667, 0.1667, 0.214], ["N", 0.8333, 0.5, 0.214], ["N", 0.0, 0.8333, 0.214], ["N", 1.0, 0.3333, 0.214], ["H", 0.3333, 1.0, 0.2338], ["H", 0.1667, 0.1667, 0.2338], ["H", 0.3333, 0.5, 0.2338], ["H", 0.5, 0.8333, 0.2338], ["H", 0.6667, 0.6667, 0.2338], ["H", 0.6667, 0.1667, 0.2338], ["H", 0.8333, 0.5, 0.2338], ["H", 0.0, 0.8333, 0.2338], ["H", 1.0, 0.3333, 0.2338], ["Nb", 0.3015, 0.0045, 0.6053], ["O", 0.4112, 0.6296, 0.9153], ["O", 0.6592, 0.8, 0.7482], ["O", 0.7703, 0.8449, 0.6823], ["Nb", 0.754, 0.362, 0.8786], ["O", 0.691, 0.3215, 0.628], ["O", 0.4154, 0.8282, 0.8749], ["Nb", 0.7614, 0.7021, 0.8564], ["Nb", 0.8407, 0.0607, 0.6874], ["O", 0.8804, 0.2114, 0.5782], ["O", 0.1304, 0.3169, 0.9659], ["O", 0.6965, 0.6019, 0.7172], ["O", 0.219, 0.3631, 0.5801], ["O", 0.0219, 0.162, 0.6231], ["O", 0.9188, 0.9849, 0.9192], ["N", 0.2502, 0.9985, 0.8996], ["Zr", 0.8738, 0.7439, 0.6962], ["O", 0.459, 0.3948, 0.6202], ["O", 0.6452, 0.9806, 0.6731], ["O", 0.6164, 0.7956, 0.9653], ["O", 0.9476, 0.8025, 0.8731], ["O", 0.8088, 0.9198, 0.6317], ["O", 0.0019, 0.5342, 0.5811], ["N", 0.6551, 0.5387, 0.6523], ["O", 0.6442, 0.2754, 0.6749], ["O", 0.769, 0.5206, 0.862], ["Nb", 0.8639, 0.0538, 0.6012], ["O", 0.9341, 0.1372, 0.8755], ["Zr", 0.6248, 0.1246, 0.6476], ["O", 0.6255, 0.8564, 0.7999], ["O", 0.4398, 0.3771, 0.9115], ["O", 0.8907, 0.5763, 0.684], ["O", 0.7089, 0.3524, 0.9629], ["Zr", 0.6678, 0.4885, 0.6041], ["Nb", 0.4493, 0.4618, 0.6578], ["O", 0.3412, 0.8127, 0.9229], ["Nb", 0.0222, 0.7108, 0.6037], ["O", 0.7734, 0.3707, 0.9153], ["Zr", 0.6196, 0.8029, 0.6532], ["O", 0.2252, 0.4821, 0.872], ["O", 0.9988, 0.5276, 0.964], ["Nb", 0.5291, 0.8209, 0.9362], ["N", 0.6731, 0.8965, 0.5811], ["Nb", 0.7582, 0.451, 0.6604], ["O", 0.5469, 0.9972, 0.9622], ["O", 0.8916, 0.2136, 0.9204], ["O", 0.3246, 0.6616, 0.9643], ["Nb", 0.8005, 0.9907, 0.896], ["O", 0.4772, 0.6286, 0.6725], ["O", 0.1645, 0.187, 0.7339], ["Nb", 0.2647, 0.3448, 0.7111], ["Nb", 0.362, 0.4819, 0.6017], ["Nb", 0.5837, 0.6156, 0.7415], ["N", 0.5777, 0.5922, 0.8708], ["Nb", 0.8276, 0.5377, 0.9416], ["O", 0.3875, 0.4987, 0.7325], ["Zr", 0.6941, 0.1742, 0.9397], ["O", 0.003, 0.0247, 0.966], ["O", 0.1381, 0.8582, 0.5773], ["N", 0.0123, 0.1016, 0.6721], ["N", 0.3752, 0.3307, 0.6848], ["O", 0.9142, 0.3662, 0.8703], ["Nb", 0.7289, 0.7969, 0.7881], ["O", 0.5181, 0.5061, 0.5785], ["Nb", 0.2785, 0.6469, 0.8899], ["Nb", 0.5501, 0.5732, 0.9057], ["O", 0.1912, 0.0516, 0.6272], ["Zr", 0.4506, 0.0015, 0.8941], ["O", 0.178, 0.8151, 0.964], ["O", 0.716, 0.5725, 0.9197], ["O", 0.3602, 0.6461, 0.5802], ["O", 0.6556, 0.7829, 0.916], ["O", 0.533, 0.9022, 0.6312], ["Zr", 0.0552, 0.328, 0.8925], ["O", 0.5015, 0.1514, 0.9242], ["N", 0.9789, 0.8755, 0.726], ["O", 0.8115, 0.6403, 0.9675], ["O", 0.8644, 0.2267, 0.6717], ["O", 0.5978, 0.1843, 0.8728], ["N", 0.1297, 0.535, 0.9154], ["O", 0.146, 0.7155, 0.8776], ["O", 0.8718, 0.5488, 0.6231], ["O", 0.6916, 0.3572, 0.5802], ["O", 0.2735, 0.4316, 0.6369], ["Zr", 0.3336, 0.1827, 0.9252], ["O", 0.909, 0.9541, 0.7762], ["Nb", 0.0071, 0.1654, 0.9454], ["O", 0.3478, 0.1407, 0.5799], ["O", 0.8675, 0.0745, 0.7238], ["Nb", 0.0873, 0.8184, 0.8952], ["O", 0.1973, 0.7972, 0.6194], ["O", 0.4322, 0.9393, 0.5806], ["O", 0.965, 0.0112, 0.5782], ["O", 0.755, 0.8643, 0.8672], ["O", 0.9585, 0.8173, 0.6189], ["Nb", 0.0164, 0.974, 0.6441], ["Nb", 0.5023, 0.8255, 0.5975], ["O", 0.0034, 0.4069, 0.6318], ["O", 0.6277, 0.5929, 0.7749], ["O", 0.4459, 0.0778, 0.6287], ["Nb", 0.174, 0.6604, 0.9457], ["O", 0.7616, 0.1429, 0.6201], ["O", 0.7725, 0.7292, 0.8202], ["O", 0.0241, 0.8606, 0.6689], ["O", 0.3245, 0.1823, 0.9625], ["O", 0.145, 0.2375, 0.9172], ["N", 0.6296, 0.9967, 0.9138], ["O", 0.0028, 0.6898, 0.9246], ["Nb", 0.984, 0.02, 0.7422], ["O", 0.5108, 0.6697, 0.6196], ["Zr", 0.8618, 0.3532, 0.6046], ["Zr", 0.0647, 0.3052, 0.6541], ["O", 0.817, 0.6473, 0.5808], ["O", 0.8371, 0.1595, 0.9655], ["O", 0.1534, 0.3866, 0.6913]]}, "structure_after_r2scan": {"lattice_angstrom": [[9.567, 5.524, 0.0], [-9.567, 5.524, 0.0], [0.0, 0.0, 51.537]], "sites_fractional": [["Ga", 1.0, 0.5028, 0.5452], ["Ga", 0.1629, 0.8346, 0.5428], ["Ga", 0.9966, 0.9968, 0.5436], ["Ga", 0.1686, 0.3328, 0.5447], ["Ga", 0.3322, 0.6605, 0.5438], ["Ga", 0.3328, 0.1628, 0.5452], ["Ga", 0.502, 0.5002, 0.5428], ["Ga", 0.6688, 0.8389, 0.545], ["Ga", 0.4902, 0.992, 0.5451], ["Ga", 0.6678, 0.333, 0.5443], ["Ga", 0.8295, 0.6632, 0.5453], ["Ga", 0.837, 0.1688, 0.543], ["N", 0.1681, 0.6674, 0.5326], ["N", 0.3313, 0.9985, 0.5311], ["N", 0.1665, 0.1648, 0.5328], ["N", 0.3339, 0.4971, 0.5311], ["N", 0.4974, 0.8303, 0.532], ["N", 0.4993, 0.3303, 0.5322], ["N", 0.6673, 0.6706, 0.5323], ["N", 0.8329, 0.0019, 0.5308], ["N", 0.6623, 0.1611, 0.5334], ["N", 0.8333, 0.499, 0.5315], ["N", 0.9933, 0.8297, 0.5313], ["N", 0.0049, 0.3385, 0.5321], ["Ga", 0.1668, 0.6665, 0.4943], ["Ga", 0.3335, 0.0002, 0.4938], ["Ga", 0.1669, 0.1666, 0.4945], ["Ga", 0.3333, 0.4996, 0.4937], ["Ga", 0.5, 0.8331, 0.4942], ["Ga", 0.4998, 0.3324, 0.4942], ["Ga", 0.6676, 0.6681, 0.4943], ["Ga", 0.833, 0.9998, 0.4936], ["Ga", 0.6655, 0.1655, 0.4946], ["Ga", 0.8337, 0.5004, 0.4941], ["Ga", 0.9983, 0.8325, 0.4938], ["Ga", 0.0014, 0.3349, 0.4942], ["N", 0.0, 0.5, 0.4816], ["N", 0.1667, 0.8333, 0.4816], ["N", 0.0, 0.0, 0.4816], ["N", 0.1667, 0.3333, 0.4816], ["N", 0.3333, 0.6667, 0.4816], ["N", 0.3333, 0.1667, 0.4816], ["N", 0.5, 0.5, 0.4816], ["N", 0.6667, 0.8333, 0.4816], ["N", 0.5, 0.0, 0.4816], ["N", 0.6667, 0.3333, 0.4816], ["N", 0.8333, 0.6667, 0.4816], ["N", 0.8333, 0.1667, 0.4816], ["Ga", 0.0, 0.5, 0.4436], ["Ga", 0.1667, 0.8333, 0.4436], ["Ga", 0.0, 0.0, 0.4436], ["Ga", 0.1667, 0.3333, 0.4436], ["Ga", 0.3333, 0.6667, 0.4436], ["Ga", 0.3333, 0.1667, 0.4436], ["Ga", 0.5, 0.5, 0.4436], ["Ga", 0.6667, 0.8333, 0.4436], ["Ga", 0.5, 0.0, 0.4436], ["Ga", 0.6667, 0.3333, 0.4436], ["Ga", 0.8333, 0.6667, 0.4436], ["Ga", 0.8333, 0.1667, 0.4436], ["N", 0.1667, 0.6667, 0.4312], ["N", 0.3333, 1.0, 0.4312], ["N", 0.1667, 0.1667, 0.4312], ["N", 0.3333, 0.5, 0.4312], ["N", 0.5, 0.8333, 0.4312], ["N", 0.5, 0.3333, 0.4312], ["N", 0.6667, 0.6667, 0.4312], ["N", 0.8333, 1.0, 0.4312], ["N", 0.6667, 0.1667, 0.4312], ["N", 0.8333, 0.5, 0.4312], ["N", 0.0, 0.8333, 0.4312], ["N", 1.0, 0.3333, 0.4312], ["Ga", 0.1667, 0.6667, 0.3932], ["Ga", 0.3333, 1.0, 0.3932], ["Ga", 0.1667, 0.1667, 0.3932], ["Ga", 0.3333, 0.5, 0.3932], ["Ga", 0.5, 0.8333, 0.3932], ["Ga", 0.5, 0.3333, 0.3932], ["Ga", 0.6667, 0.6667, 0.3932], ["Ga", 0.8333, 1.0, 0.3932], ["Ga", 0.6667, 0.1667, 0.3932], ["Ga", 0.8333, 0.5, 0.3932], ["Ga", 0.0, 0.8333, 0.3932], ["Ga", 1.0, 0.3333, 0.3932], ["N", 0.0, 0.5, 0.3808], ["N", 0.1667, 0.8333, 0.3808], ["N", 0.0, 0.0, 0.3808], ["N", 0.1667, 0.3333, 0.3808], ["N", 0.3333, 0.6667, 0.3808], ["N", 0.3333, 0.1667, 0.3808], ["N", 0.5, 0.5, 0.3808], ["N", 0.6667, 0.8333, 0.3808], ["N", 0.5, 0.0, 0.3808], ["N", 0.6667, 0.3333, 0.3808], ["N", 0.8333, 0.6667, 0.3808], ["N", 0.8333, 0.1667, 0.3808], ["Ga", 0.0, 0.5, 0.3428], ["Ga", 0.1667, 0.8333, 0.3428], ["Ga", 0.0, 0.0, 0.3428], ["Ga", 0.1667, 0.3333, 0.3428], ["Ga", 0.3333, 0.6667, 0.3428], ["Ga", 0.3333, 0.1667, 0.3428], ["Ga", 0.5, 0.5, 0.3428], ["Ga", 0.6667, 0.8333, 0.3428], ["Ga", 0.5, 0.0, 0.3428], ["Ga", 0.6667, 0.3333, 0.3428], ["Ga", 0.8333, 0.6667, 0.3428], ["Ga", 0.8333, 0.1667, 0.3428], ["N", 0.1667, 0.6667, 0.3304], ["N", 0.3333, 1.0, 0.3304], ["N", 0.1667, 0.1667, 0.3304], ["N", 0.3333, 0.5, 0.3304], ["N", 0.5, 0.8333, 0.3304], ["N", 0.5, 0.3333, 0.3304], ["N", 0.6667, 0.6667, 0.3304], ["N", 0.8333, 1.0, 0.3304], ["N", 0.6667, 0.1667, 0.3304], ["N", 0.8333, 0.5, 0.3304], ["N", 0.0, 0.8333, 0.3304], ["N", 1.0, 0.3333, 0.3304], ["H", 0.3333, 1.0, 0.3106], ["H", 0.1667, 0.1667, 0.3106], ["H", 0.3333, 0.5, 0.3106], ["H", 0.5, 0.8333, 0.3106], ["H", 0.6667, 0.6667, 0.3106], ["H", 0.6667, 0.1667, 0.3106], ["H", 0.8333, 0.5, 0.3106], ["H", 0.0, 0.8333, 0.3106], ["H", 1.0, 0.3333, 0.3106], ["Ga", 0.9998, 0.5024, 0.9997], ["Ga", 0.1699, 0.8345, 0.999], ["Ga", 0.0008, 0.0018, 0.0008], ["Ga", 0.1635, 0.3309, 0.0004], ["Ga", 0.334, 0.6688, 0.0007], ["Ga", 0.331, 0.1663, 0.9976], ["Ga", 0.5016, 0.5011, 0.0057], ["Ga", 0.6624, 0.8333, 0.9994], ["Ga", 0.5049, 0.0005, 0.997], ["Ga", 0.6745, 0.338, 0.9987], ["Ga", 0.8355, 0.6684, 0.0023], ["Ga", 0.8339, 0.1662, 0.0007], ["N", 0.1668, 0.6664, 0.013], ["N", 0.3384, 0.0035, 0.0107], ["N", 0.1694, 0.1682, 0.013], ["N", 0.3332, 0.4994, 0.0122], ["N", 0.4985, 0.8347, 0.0127], ["N", 0.503, 0.3334, 0.011], ["N", 0.6672, 0.6694, 0.0131], ["N", 0.83, 0.9966, 0.0126], ["N", 0.6669, 0.1688, 0.0118], ["N", 0.8349, 0.5012, 0.0134], ["N", 0.0033, 0.8358, 0.0123], ["N", 0.9994, 0.336, 0.0128], ["Ga", 0.166, 0.6666, 0.0503], ["Ga", 0.3348, 0.0004, 0.049], ["Ga", 0.1675, 0.1668, 0.0503], ["Ga", 0.3315, 0.4999, 0.0508], ["Ga", 0.4999, 0.8346, 0.0501], ["Ga", 0.5004, 0.331, 0.0501], ["Ga", 0.668, 0.6689, 0.0511], ["Ga", 0.8327, 0.9995, 0.0502], ["Ga", 0.6661, 0.1663, 0.0497], ["Ga", 0.8337, 0.4992, 0.0506], ["Ga", 0.0017, 0.8344, 0.0502], ["Ga", 0.9995, 0.334, 0.0503], ["N", 0.0, 0.5, 0.0628], ["N", 0.1667, 0.8333, 0.0628], ["N", 0.0, 0.0, 0.0628], ["N", 0.1667, 0.3333, 0.0628], ["N", 0.3333, 0.6667, 0.0628], ["N", 0.3333, 0.1667, 0.0628], ["N", 0.5, 0.5, 0.0628], ["N", 0.6667, 0.8333, 0.0628], ["N", 0.5, 0.0, 0.0628], ["N", 0.6667, 0.3333, 0.0628], ["N", 0.8333, 0.6667, 0.0628], ["N", 0.8333, 0.1667, 0.0628], ["Ga", 0.0, 0.5, 0.1008], ["Ga", 0.1667, 0.8333, 0.1008], ["Ga", 0.0, 0.0, 0.1008], ["Ga", 0.1667, 0.3333, 0.1008], ["Ga", 0.3333, 0.6667, 0.1008], ["Ga", 0.3333, 0.1667, 0.1008], ["Ga", 0.5, 0.5, 0.1008], ["Ga", 0.6667, 0.8333, 0.1008], ["Ga", 0.5, 0.0, 0.1008], ["Ga", 0.6667, 0.3333, 0.1008], ["Ga", 0.8333, 0.6667, 0.1008], ["Ga", 0.8333, 0.1667, 0.1008], ["N", 0.1667, 0.6667, 0.1132], ["N", 0.3333, 1.0, 0.1132], ["N", 0.1667, 0.1667, 0.1132], ["N", 0.3333, 0.5, 0.1132], ["N", 0.5, 0.8333, 0.1132], ["N", 0.5, 0.3333, 0.1132], ["N", 0.6667, 0.6667, 0.1132], ["N", 0.8333, 1.0, 0.1132], ["N", 0.6667, 0.1667, 0.1132], ["N", 0.8333, 0.5, 0.1132], ["N", 0.0, 0.8333, 0.1132], ["N", 1.0, 0.3333, 0.1132], ["Ga", 0.1667, 0.6667, 0.1512], ["Ga", 0.3333, 1.0, 0.1512], ["Ga", 0.1667, 0.1667, 0.1512], ["Ga", 0.3333, 0.5, 0.1512], ["Ga", 0.5, 0.8333, 0.1512], ["Ga", 0.5, 0.3333, 0.1512], ["Ga", 0.6667, 0.6667, 0.1512], ["Ga", 0.8333, 1.0, 0.1512], ["Ga", 0.6667, 0.1667, 0.1512], ["Ga", 0.8333, 0.5, 0.1512], ["Ga", 0.0, 0.8333, 0.1512], ["Ga", 1.0, 0.3333, 0.1512], ["N", 0.0, 0.5, 0.1636], ["N", 0.1667, 0.8333, 0.1636], ["N", 0.0, 0.0, 0.1636], ["N", 0.1667, 0.3333, 0.1636], ["N", 0.3333, 0.6667, 0.1636], ["N", 0.3333, 0.1667, 0.1636], ["N", 0.5, 0.5, 0.1636], ["N", 0.6667, 0.8333, 0.1636], ["N", 0.5, 0.0, 0.1636], ["N", 0.6667, 0.3333, 0.1636], ["N", 0.8333, 0.6667, 0.1636], ["N", 0.8333, 0.1667, 0.1636], ["Ga", 0.0, 0.5, 0.2016], ["Ga", 0.1667, 0.8333, 0.2016], ["Ga", 0.0, 0.0, 0.2016], ["Ga", 0.1667, 0.3333, 0.2016], ["Ga", 0.3333, 0.6667, 0.2016], ["Ga", 0.3333, 0.1667, 0.2016], ["Ga", 0.5, 0.5, 0.2016], ["Ga", 0.6667, 0.8333, 0.2016], ["Ga", 0.5, 0.0, 0.2016], ["Ga", 0.6667, 0.3333, 0.2016], ["Ga", 0.8333, 0.6667, 0.2016], ["Ga", 0.8333, 0.1667, 0.2016], ["N", 0.1667, 0.6667, 0.214], ["N", 0.3333, 1.0, 0.214], ["N", 0.1667, 0.1667, 0.214], ["N", 0.3333, 0.5, 0.214], ["N", 0.5, 0.8333, 0.214], ["N", 0.5, 0.3333, 0.214], ["N", 0.6667, 0.6667, 0.214], ["N", 0.8333, 1.0, 0.214], ["N", 0.6667, 0.1667, 0.214], ["N", 0.8333, 0.5, 0.214], ["N", 0.0, 0.8333, 0.214], ["N", 1.0, 0.3333, 0.214], ["H", 0.3333, 1.0, 0.2338], ["H", 0.1667, 0.1667, 0.2338], ["H", 0.3333, 0.5, 0.2338], ["H", 0.5, 0.8333, 0.2338], ["H", 0.6667, 0.6667, 0.2338], ["H", 0.6667, 0.1667, 0.2338], ["H", 0.8333, 0.5, 0.2338], ["H", 0.0, 0.8333, 0.2338], ["H", 1.0, 0.3333, 0.2338], ["Nb", 0.2937, 0.9914, 0.6053], ["O", 0.4183, 0.6323, 0.916], ["O", 0.6459, 0.7843, 0.7469], ["O", 0.7614, 0.8267, 0.6818], ["Nb", 0.7612, 0.366, 0.8785], ["O", 0.6852, 0.3041, 0.6278], ["O", 0.4251, 0.8299, 0.876], ["Nb", 0.7647, 0.705, 0.8563], ["Nb", 0.832, 0.0401, 0.6875], ["O", 0.8746, 0.196, 0.5783], ["O", 0.1345, 0.3172, 0.9657], ["O", 0.6866, 0.584, 0.7176], ["O", 0.2159, 0.3558, 0.58], ["O", 0.0151, 0.1437, 0.6231], ["O", 0.9251, 0.9873, 0.9188], ["N", 0.2551, 0.999, 0.8994], ["Zr", 0.863, 0.7239, 0.6965], ["O", 0.4564, 0.3825, 0.6201], ["O", 0.6361, 0.9619, 0.6732], ["O", 0.6143, 0.7936, 0.9652], ["O", 0.9512, 0.8038, 0.8727], ["O", 0.8003, 0.9014, 0.6316], ["O", 0.9969, 0.5193, 0.5811], ["N", 0.6512, 0.5237, 0.6532], ["O", 0.6425, 0.2605, 0.6748], ["O", 0.7765, 0.523, 0.8623], ["Nb", 0.8578, 0.0367, 0.6014], ["O", 0.9435, 0.1382, 0.8748], ["Zr", 0.6184, 0.108, 0.6477], ["O", 0.6112, 0.837, 0.7994], ["O", 0.4454, 0.3801, 0.9123], ["O", 0.8852, 0.5594, 0.6842], ["O", 0.7115, 0.3546, 0.9631], ["Zr", 0.6636, 0.4744, 0.604], ["Nb", 0.4436, 0.4435, 0.6579], ["O", 0.3474, 0.8148, 0.9236], ["Nb", 0.0167, 0.6941, 0.6034], ["O", 0.7806, 0.3741, 0.9155], ["Zr", 0.6088, 0.7849, 0.6532], ["O", 0.2334, 0.4838, 0.8723], ["O", 0.0007, 0.5294, 0.9636], ["Nb", 0.5352, 0.8237, 0.9354], ["N", 0.6664, 0.8825, 0.5812], ["Nb", 0.7557, 0.4361, 0.6602], ["O", 0.5529, 0.004, 0.9624], ["O", 0.8965, 0.2126, 0.9197], ["O", 0.319, 0.6561, 0.965], ["Nb", 0.8072, 0.9944, 0.8958], ["O", 0.4682, 0.6097, 0.6723], ["O", 0.1566, 0.1693, 0.7334], ["Nb", 0.2554, 0.3261, 0.7108], ["Nb", 0.3592, 0.471, 0.602], ["Nb", 0.5731, 0.6003, 0.7416], ["N", 0.5823, 0.5941, 0.8711], ["Nb", 0.8339, 0.5403, 0.9417], ["O", 0.3776, 0.4797, 0.7319], ["Zr", 0.6984, 0.1774, 0.9395], ["O", 0.0012, 0.0241, 0.9661], ["O", 0.1331, 0.8458, 0.5774], ["N", 0.005, 0.082, 0.6725], ["N", 0.3678, 0.3119, 0.6846], ["O", 0.9204, 0.3671, 0.8706], ["Nb", 0.7201, 0.7834, 0.788], ["O", 0.5152, 0.4956, 0.5787], ["Nb", 0.2831, 0.6481, 0.89], ["Nb", 0.5568, 0.5756, 0.906], ["O", 0.183, 0.0335, 0.6278], ["Zr", 0.4575, 0.0066, 0.8935], ["O", 0.1789, 0.8169, 0.9644], ["O", 0.7242, 0.5775, 0.9194], ["O", 0.3547, 0.6386, 0.5801], ["O", 0.6635, 0.788, 0.9153], ["O", 0.5214, 0.8836, 0.6314], ["Zr", 0.0616, 0.3273, 0.8916], ["O", 0.505, 0.1529, 0.9241], ["N", 0.9648, 0.8581, 0.7261], ["O", 0.8134, 0.6413, 0.9675], ["O", 0.8553, 0.2042, 0.671], ["O", 0.6034, 0.1878, 0.873], ["N", 0.1364, 0.5378, 0.9155], ["O", 0.1533, 0.7188, 0.8776], ["O", 0.8654, 0.5314, 0.6227], ["O", 0.6865, 0.3437, 0.58], ["O", 0.2679, 0.4135, 0.6366], ["Zr", 0.3368, 0.1842, 0.9251], ["O", 0.8979, 0.9423, 0.7756], ["Nb", 0.0102, 0.1662, 0.9453], ["O", 0.338, 0.1293, 0.5802], ["O", 0.861, 0.065, 0.7237], ["Nb", 0.0905, 0.8195, 0.8948], ["O", 0.193, 0.7826, 0.6187], ["O", 0.4295, 0.9321, 0.5803], ["O", 0.959, 0.9947, 0.5783], ["O", 0.7605, 0.8676, 0.8669], ["O", 0.9513, 0.797, 0.6193], ["Nb", 0.007, 0.9533, 0.6446], ["Nb", 0.4947, 0.815, 0.5973], ["O", 0.9936, 0.3884, 0.6322], ["O", 0.6199, 0.5809, 0.7751], ["O", 0.4397, 0.0629, 0.6282], ["Nb", 0.1807, 0.6674, 0.9452], ["O", 0.7538, 0.1241, 0.6198], ["O", 0.7698, 0.7244, 0.8199], ["O", 0.0162, 0.8425, 0.6694], ["O", 0.3264, 0.1824, 0.9626], ["O", 0.15, 0.2378, 0.9174], ["N", 0.6362, 0.001, 0.9139], ["O", 0.0092, 0.6918, 0.9245], ["Nb", 0.9748, 0.0064, 0.7421], ["O", 0.5011, 0.6554, 0.6193], ["Zr", 0.8554, 0.3362, 0.6046], ["Zr", 0.0573, 0.2854, 0.6543], ["O", 0.8152, 0.6351, 0.5807], ["O", 0.8423, 0.1645, 0.9653], ["O", 0.1418, 0.3667, 0.6913]]}, "definitions": "The barrier for holes is the channel's valence edge less the insulator's, and that for electrons is the insulator's conduction edge less the channel's. By our own rule, the glass's valence edge passes over one filled level for every 20 anions, which in oxides usually puts it 0.2 to 0.7 eV under the highest, and with nitrogen can put it further. Its conduction edge passes over up to as many empty levels that are spread over fewer than ten atoms.", "run_times": ["r²SCAN and HSE06 on the channel's crystal (4 atoms): 11 s on 16 vCPUs (Intel Xeon).", "melt, quench and vibrations of the glass with PET-MAD, 6 runs (97 atoms): 1,250 to 1,860 s each on 4 vCPUs (AMD EPYC, Intel Xeon).", "r²SCAN relaxation of the glass in the DFT code, 6 runs (97 atoms): 239 to 805 s each on 16 vCPUs (AMD EPYC, Intel Xeon).", "levels of the glass in the DFT code, once with HSE06 and twice with dielectric-dependent PBE0, 6 runs (97 atoms): 203 to 1,897 s each on 16 vCPUs (AMD EPYC, Intel Xeon).", "melt and quench of the insulator on the channel with PET-MAD, 10 runs (283 atoms): 736 to 1,772 s each on 16 vCPUs (AMD EPYC, Intel Xeon).", "r²SCAN relaxation of the stack in the DFT code, 10 runs (373 atoms): 384 to 785 s each on 16 vCPUs (AMD EPYC, Intel Xeon)."]}